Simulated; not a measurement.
{"formula": "Li2TaNbRu2Ge2", "space_group": "P-4m2", "property": "effective masses", "method": {"name": "r²SCAN without spin–orbit coupling or phonons, as the bare bands' conductivity masses, averaged over each edge's carriers at 300 K", "program": "The DFT code and BoltzTraP2 26.3.1", "known_error": "We have no test on the edges of a gap that may lie between d levels, whose masses depend strongly on the functional."}, "notes": ["A carrier's mass is the harmonic mean over directions.", "The distance to the next band is the least at one k-point, among the states within 0.1 eV of the edge.", "The remaining notes are on the crystal's structure and ground state.", "In an intermetallic compound, boride, carbide or silicide of a transition metal, the gap in r²SCAN can be too wide as well as too narrow."], "structure": {"cell": {"a": 4.3, "c": 6.081}, "sites": [["Li", "2g", 0, 0.5, 0.251], ["Ta", "1a", 0, 0, 0], ["Nb", "1c", 0.5, 0.5, 0.5], ["Ru", "2g", 0, 0.5, 0.7508], ["Ge", "1b", 0.5, 0.5, 0], ["Ge", "1d", 0, 0, 0.5]], "relaxed_in": "r²SCAN", "starting_structure": "a calculated one from the Open Quantum Materials Database"}, "values": {"electron_mass_mₑ": 0.39, "electron_masses_by_direction_mₑ": {"in the ab plane": 0.43, "along c": 0.32}, "electron_density_of_states_mass_mₑ": 0.39, "effective_density_of_conduction_states_at_300_K_per_cm3": 6.1e+18, "conduction_bottom_at": "M", "distance_to_the_next_conduction_band_eV": 0.12, "hole_mass_mₑ": 0.64, "hole_masses_by_direction_mₑ": {"in the ab plane": 0.65, "along c": 0.62}, "hole_density_of_states_mass_mₑ": 1.4, "effective_density_of_valence_states_at_300_K_per_cm3": 4.4e+19, "valence_top_at": "R", "distance_to_the_next_valence_band_eV": 0.01}, "ground_state": {"method": "r²SCAN", "program": "dft", "energy_above_hull_meV_per_atom": 0, "magnetic_order": "none"}, "run_times": {"this_property": ["r²SCAN single point with band energies, 2 runs (8 atoms, 245 k-points): 15 s (bands at 60 k-points) and 29 s (bands at 46 k-points) on 4 vCPUs (Intel Xeon).", "r²SCAN single point with band energies, 4 runs (8 atoms, 245 k-points): from 10 s (bands at 247 k-points) to 14 s (bands at 320 k-points) on 16 vCPUs (Intel Xeon), summing to 47 s.", "BoltzTraP2, band interpolation and Boltzmann transport (8 atoms, 6 bands, 584 irreducible k-points): 25 s on 4 vCPUs (AMD EPYC).", "Together these used 17 vCPU-minutes."]}}